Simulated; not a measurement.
{"formula": "CaAuInGa", "space_group": "Cmc2_1", "property": "relaxed structure and formation energy", "method": {"name": "r²SCAN", "program": "our DFT code", "known_error": "On alloys and other crystals with few anions or none in our tests, it missed measured formation enthalpies by 0.05 eV per atom and volumes by 1.5% on average. Its competing phases and elements may have used any of our builds. Put on one zero, their energies agreed within 0.13 meV per atom in nine of ten, but about one magnetic run in fifty ended in another state."}, "notes": ["A learned potential took the relaxation's first steps, and DFT finished it. No distortion of lower symmetry was looked for, except any that an order of spins or orbitals brings, so the crystal may be unstable against one.", "The values with spin–orbit coupling rest on a further run, with no atom moved. All the others leave it out. In our tests on six compounds, our DFT code and VASP differed by 0.01 eV per atom on average in the coupling's effect on the formation energy.", "The hull is built from a list of measured and predicted phases of these elements, in the same method. Most of those were relaxed by a learned potential and then loosely by DFT, which in a few left the potential's cell as it was.", "In our tests the cohesive energies of 22 transition metals missed by 0.4 eV per atom on average, and a compound carries its elements' errors in proportion.", "The states at the Fermi level are averaged over about 0.1 eV.", "The formation energy is relative to fcc Ca, fcc Au, tetragonal In and α-Ga."], "values": {"formation_energy_eV_per_atom": -0.618, "energy_above_hull_meV_per_atom": 22, "cohesive_energy_eV_per_atom": 3.3, "band_gap_eV": 0.0, "states_at_fermi_level_per_eV_per_atom": 0.26, "unenhanced_sommerfeld_coefficient_mJ_per_K2_per_mol_of_atoms": 0.62, "density_g_per_cm3": 8.1, "volume_Å3_per_atom": 21.6, "magnetic_order": "none", "formation_energy_with_spin_orbit_eV_per_atom": -0.633, "band_gap_with_spin_orbit_eV": 0.0, "states_at_fermi_level_with_spin_orbit_per_eV_per_atom": 0.27, "dimensions_of_bonding": 3, "is_polar": true, "nearest_neighbours_Å": {"Au–Ga": 2.73, "Au–In": 2.82, "Ca–Au": 3.08}, "neighbours": {"Ca": "3 Au (1 at 3.08 and 2 at 3.19 Å), 5 Ga (2 at 3.11, 1 at 3.27 and 2 at 3.66 Å) and 5 In (2 at 3.25, 1 at 3.39 and 2 at 3.40 Å) [1 more Au at 3.63 Å]", "Au": "3 Ga (2 at 2.73 and 1 at 2.74 Å), 3 In (1 at 2.82 and 2 at 2.85 Å) and 3 Ca (1 at 3.08 and 2 at 3.19 Å)", "In": "3 Au (1 at 2.82 and 2 at 2.85 Å), 2 Ga at 2.84 and 2.89 Å and 5 Ca (2 at 3.25, 1 at 3.39 and 2 at 3.40 Å)", "Ga": "3 Au (2 at 2.73 and 1 at 2.74 Å), 2 In at 2.84 and 2.89 Å and 5 Ca (2 at 3.11, 1 at 3.27 and 2 at 3.66 Å) [2 more In at 3.47 Å]"}, "lowest_mixture_of_other_formulas": [{"formula": "CaAuIn2", "space_group": "Cmcm", "share_of_atoms": 0.5, "formation_energy_eV_per_atom": -0.638, "structure_is_from": "the Materials Project"}, {"formula": "CaAuGa3", "space_group": "Cmcm", "share_of_atoms": 0.312, "formation_energy_eV_per_atom": -0.56, "structure_is_by_analogy": true}, {"formula": "CaAuGa", "space_group": "Imm2", "share_of_atoms": 0.188, "formation_energy_eV_per_atom": -0.776, "structure_is_by_analogy": true}], "energy_above_that_mixture_meV_per_atom": 22}, "structure": {"cell": {"a": 4.546, "b": 10.613, "c": 7.164}, "sites": [["Ca", "4a", 0, 0.0851, 0], ["Au", "4a", 0, 0.2047, 0.4749], ["In", "4a", 0, 0.3804, 0.1792], ["Ga", "4a", 0, 0.357, 0.7839]], "relaxed_in": "r²SCAN", "before_relaxation": {"source": "a calculated one from the Open Quantum Materials Database", "space_group": "Cmc2_1", "cell": {"a": 4.584, "b": 10.715, "c": 7.257}, "sites": [["Ca", "4a", 0, 0.085, 0], ["Au", "4a", 0, 0.2043, 0.473], ["In", "4a", 0, 0.3817, 0.1791], ["Ga", "4a", 0, 0.355, 0.7823]]}}, "notes_on_the_results": {"notes": ["Another structure of this formula, one from OQMD in space group C2/m, lies 21 meV per atom below the crystal. That structure has a formation energy of −0.638 eV per atom and 21.6 Å³ per atom, and is listed with 8 atoms in its primitive cell. On its own mesh of k-points, that structure's gap is zero in r²SCAN.", "The CaAuGa in the mixture lies 7 meV per atom below a measured form, which is in space group Pnma (COD 1510615).", "No moments survive from a start with parallel spins."]}, "run_times": {"relaxation_and_ground_state": ["The learned potential PET-MAD, first guess at the structure, which DFT may not use (8 atoms): 11 s on 4 vCPUs (AMD EPYC).", "Our DFT code, r²SCAN single point, 4 runs (8 atoms): from 10 s (192 k-points, light settings) to 30 s (192 k-points, spin-polarised, light settings) on 4 vCPUs (AMD EPYC), summing to 87 s.", "Our DFT code, r²SCAN relaxation, 2 runs (8 atoms): 11 s (240 k-points, 5 steps) and 16 s (576 k-points, 4 steps) on 16 vCPUs (AMD EPYC).", "Our DFT code, r²SCAN single point with band energies (8 atoms, 300 k-points, bands at 244 k-points): 20 s on 16 vCPUs (AMD EPYC).", "Our DFT code, r²SCAN single point with density of states (8 atoms, 108 k-points, 864-point k-mesh for the density of states): 29 s on 4 vCPUs (AMD EPYC).", "Our DFT code, r²SCAN+SOC single point with density of states (8 atoms, 108 k-points, 864-point k-mesh for the density of states): 32 s on 16 vCPUs (AMD EPYC).", "Together these used 30 vCPU-minutes."]}}